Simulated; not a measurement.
{"formula": "Ge3SiO8", "space_group": "P3_221", "property": "Seebeck coefficient against doping and temperature", "of": {"carriers": "holes"}, "method": {"name": "Boltzmann equation at a constant relaxation time, on HSE06's bands with spin–orbit coupling, as our own script fitted them to its levels and r²SCAN's", "program": "The DFT code and BoltzTraP2 26.3.1", "known_error": "In our only tests with gaps over 1 eV in r²SCAN, on three oxides and TiCoSb, whose gaps reach 2.2 eV, it fell short of all 14 measured coefficients, typically by a third. Our checks add no k-points between the lines that a note describes, so a value can occasionally be off by several times what they show, above all where many bands cross near an edge, as in a supercell."}, "notes": ["Each mass is that of one parabolic band with as many holes and the same conductivity or Seebeck coefficient.", "The values without an axis are for grains of all orientations side by side.", "While one sign of carrier conducts, the coefficient depends on how the relaxation time changes with energy, and not on its length. The second set of values has scattering in proportion to the density of states, which in doped crystals missed measurements by more, nearly always falling short, and sometimes had the wrong sign.", "Doping only moves the Fermi level in the static crystal's bands, which is crude at 10²¹ per cm³. Phonon drag and polarons are left out, and whether the crystal can be so doped or so heated isn't calculated.", "The remaining notes are on the crystal's structure and ground state.", "The gap in r²SCAN is typically 20 to 30% too narrow, by our tests."], "caution": "Some of these results are doubtful; see the notes after them.", "values": {"net_doping_per_cm3": [1e+18, 1e+19, 1e+20, 1e+21], "seebeck_coefficient_microvolt_per_K": {"300 K": [801, 602, 404, 208], "600 K": [860, 661, 463, 265], "900 K": [898, 700, 502, 304]}, "seebeck_coefficient_with_scattering_by_density_of_states_microvolt_per_K": {"300 K": [764, 566, 367, 171], "600 K": [847, 648, 450, 255], "900 K": [897, 699, 500, 304]}, "seebeck_coefficient_by_axis_microvolt_per_K": {"a": {"300 K": [830, 632, 433, 233], "600 K": [859, 661, 462, 262], "900 K": [880, 681, 482, 283]}, "c": {"300 K": [785, 587, 389, 193], "600 K": [860, 661, 463, 267], "900 K": [909, 711, 513, 316]}}, "conductivity_over_relaxation_time_1e18_per_ohm_m_s": {"300 K": [0.0023, 0.023, 0.23, 2.2], "600 K": [0.0017, 0.017, 0.17, 1.6], "900 K": [0.0014, 0.014, 0.14, 1.3]}, "conductivity_over_relaxation_time_by_axis_1e18_per_ohm_m_s": {"a": {"300 K": [0.0012, 0.012, 0.12, 1.2], "600 K": [0.00097, 0.0097, 0.097, 0.95], "900 K": [0.00077, 0.0077, 0.076, 0.74]}, "c": {"300 K": [0.0046, 0.046, 0.45, 4.2], "600 K": [0.0031, 0.031, 0.31, 2.9], "900 K": [0.0026, 0.026, 0.26, 2.6]}}, "fermi_level_below_the_valence_band_top_eV": {"300 K": [-0.19, -0.13, -0.07, 0.0], "600 K": [-0.42, -0.3, -0.18, -0.06], "900 K": [-0.67, -0.49, -0.32, -0.13]}, "conductivity_mass_in_electron_masses": {"300 K": [12, 12, 12, 13], "600 K": [17, 17, 17, 18], "900 K": [20, 20, 20, 21]}, "seebeck_mass_in_electron_masses": {"300 K": [11, 11, 11, 10], "600 K": [8.5, 8.5, 8.5, 8.3], "900 K": [7.7, 7.7, 7.6, 7.5]}, "highest_power_factor_over_relaxation_time_1e10_W_per_m_K2_s": {"300 K": 9.6, "600 K": 11, "900 K": 12}, "doping_at_that_power_factor_per_cm3": {"300 K": 1e+21, "600 K": 1e+21, "900 K": 1e+21}, "seebeck_coefficient_at_that_power_factor_microvolt_per_K": {"300 K": 208, "600 K": 265, "900 K": 304}, "gap_of_these_bands_eV": 5.85}, "structure": {"cell": {"a": 9.944, "c": 5.6}, "sites": [["Ge", "3a", 0.2703, 0, "2/3"], ["Ge", "6c", 0.2274, 0.73, 0.0142], ["Si", "3a", 0.7774, 0, "2/3"], ["O", "6c", 0.0523, 0.7101, 0.109], ["O", "6c", 0.0579, 0.1987, 0.0944], ["O", "6c", 0.1476, 0.4494, 0.4339], ["O", "6c", 0.1943, 0.5485, 0.9233]], "relaxed_in": "r²SCAN", "starting_structure": "an ordered model of a disordered alloy, made by putting other elements into a structure from the Materials Project or the Crystallography Open Database and relaxing it with the learned potential PET-OMat"}, "ground_state": {"method": "r²SCAN", "program": "dft", "energy_above_hull_meV_per_atom": 51, "magnetic_order": "none"}, "notes_on_the_results": {"notes": ["The holes are so heavy that they may hop rather than move in bands, which the calculation assumes.", "The bands are r²SCAN's, corrected by a fit to HSE06's own levels at 33 k-points. Near the edges the fit misses a point that is left out of it by about 2 meV, on average.", "The bands have a gap of 5.85 eV, against a gap of 4.61 eV in r²SCAN with spin–orbit coupling.", "Within 0.3 eV of their top, the valence bands have maxima at K (one valley), at A (one valley, shared by 2 bands, 0.01 eV lower), at M (one valley, 0.04 eV lower), at K (one valley, 0.07 eV lower) and further off at other points. Valleys with a barrier of under 15 meV between them count as one. Where two bands cross, the interpolation can make the crossing look like a valley.", "The sums count the calculated bands' states within 1.2 eV of the band edges, with BoltzTraP2's limit on the Fermi function's argument (fd._FD_XMAX) set to 60. For the second set, our script finds the mean squared velocity at each energy in bins of 0.005 meV, on up to eight randomly shifted k-meshes.", "BoltzTraP2 interpolated the bands from 171 k-points that symmetry leaves distinct, and misses further points near the edges by about 1 meV. The crystal's lattice planes lie up to 8.6 Å apart, so each k-point near a band edge was put on a line of 16 across the zone, at right angles to those planes. As a check, the sums were repeated with lines of half as many, with other random shifts. That changes the given tables of Seebeck coefficients and conductivities by 1% or less, with a coefficient's size taken as at least 86 μV/K and at most 500.", "The highest power factor is sought among the dopings of 10¹⁷ to 10²¹ per cm³ that give the coefficient the carriers' own sign, and leave the Fermi level within 0.5 eV of the gap. At 300, 600 and 900 K it is still rising at one of those limits."]}, "run_times": {"this_property": ["r²SCAN+SOC single point with band energies, 7 runs (36 atoms, 36 k-points): from 30 s (bands at 3 k-points) to 4.8 min (bands at 45 k-points) on 16 vCPUs, summing to 17 min.", "Gaussian-process model of a hybrid's correction to the bands, 3 runs: 1 s each on 4 vCPUs (AMD EPYC), summing to 3 s.", "HSE06+SOC single point with band energies, 5 runs (36 atoms, 9 k-points, bands at 6 k-points, light settings): 4.3 to 5.2 min each on 32 vCPUs (AMD EPYC), summing to 24 min.", "BoltzTraP2, band interpolation and Boltzmann transport, 2 runs (36 atoms, 58 bands): 48 s (90 irreducible k-points) and 61 s (171 irreducible k-points) on 4 vCPUs (AMD EPYC).", "BoltzTraP2, band interpolation and search for valleys (36 atoms, 58 bands, 42 irreducible k-points): 2 s on 4 vCPUs (AMD EPYC).", "Together these used 17 vCPU-hours."]}}